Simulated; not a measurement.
{"formula": "K2Rh2NpSe6", "space_group": "C2/m", "property": "band gap", "method": {"name": "HSE06, without phonons or spin–orbit coupling", "program": "dft", "known_error": "We have no test on such magnets, and in our tests on four magnetic dioxides of actinides HSE06 missed the measured gap by 0.3 eV on average."}, "notes": ["Whether the gap is direct is judged in the zone of the magnetic cell, which is twice as large as the crystal's primitive cell and folds its bands.", "Spin–orbit coupling, which is left out, splits a partly filled f shell, and may change this gap markedly.", "The remaining notes are on the crystal's structure and ground state.", "A partly filled 5f shell has several states in r²SCAN, and a calculation can end in one that is up to 0.1 eV per atom above the lowest, with another gap and another ranking of the magnetic orders.", "The ground state's moments on neptunium are the spins alone, without the orbital moments that spin–orbit coupling brings. The real moments on neptunium, and their order, may be quite different, or they may vanish.", "r²SCAN puts the filled 5f levels of neptunium too high and the empty ones too low, so the real gap may be much wider than r²SCAN's.", "r²SCAN+rVV10 can choose the wrong magnetic order, or give one to a crystal that really has none."], "caution": "Some of these results are doubtful; see the notes after them.", "structure": {"cell": {"a": 6.364, "b": 11.247, "c": 8.1, "beta": 103.65}, "sites": [["K", "4g", 0, 0.1554, 0], ["Rh", "4h", 0, 0.3338, 0.5], ["Np", "2c", 0, 0, 0.5], ["Se", "4i", 0.3152, 0, 0.3079], ["Se", "8j", 0.2395, 0.1841, 0.6888]], "relaxed_in": "r²SCAN+rVV10", "starting_structure": "a calculated one from the Alexandria database"}, "values": {"band_gap_eV": 1.65, "gap_type": "indirect", "least_direct_gap_eV": 1.83, "band_gap_with_spin_orbit_eV": null}, "ground_state": {"method": "r²SCAN+rVV10", "program": "dft", "energy_above_hull_meV_per_atom": 31, "band_gap_eV": 1.13, "band_gap_with_spin_orbit_eV": 1.01, "magnetic_order": "antiferromagnetic"}, "notes_on_the_results": {"notes": ["HSE06's state is the lower of two that were found with the d or f orbitals filled differently, by 4 meV per atom.", "HSE06 with spin–orbit coupling isn't set up here for magnets. The change that the coupling makes in r²SCAN+rVV10 would leave a gap of 1.53 eV, but what it does to this partly filled shell there needn't hold in HSE06.", "The remaining notes are on the crystal's structure and ground state.", "The ground state's band edges weren't searched for again with spin–orbit coupling, so its gap with that may be too wide."]}, "run_times": {"this_property": ["HSE06 single point with band energies, 2 runs (22 atoms, 18 k-points, bands at 7 k-points, spin-polarised): 9.0 to 56 min each on 32 vCPUs.", "PBEsol+U single point, 2 runs (22 atoms, 9 k-points, spin-polarised): 52 to 88 s each on 4 vCPUs (Intel Xeon).", "PBEsol+U search for the lowest filling of the orbitals (22 atoms, 9 k-points, spin-polarised, light settings): 10 min on 4 vCPUs (Intel Xeon).", "Together these used 36 vCPU-hours."]}}